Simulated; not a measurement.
{"formula": "EuGeRuO6", "space_group": "P312", "property": "orbital make-up of the electronic states", "method": {"name": "r²SCAN, with Löwdin's projections of the states", "program": "our DFT code", "known_error": "In our tests on 61 crystals, our DFT code and VASP agreed within 0.05 eV on a centre and 1 point on a share nine times in ten, but another choice of orbitals often changes a share by 10 to 60% of itself, and typically moves a centre by 0.1 eV, or by 0.3 for an early metal's d and 0.7 for a metal's p."}, "notes": ["Our DFT code projects the states on free atoms' orbitals, made orthogonal by Löwdin's method, and our own script averages over energy, so counts and shares are approximate.", "The remaining notes are on the crystal's structure and ground state.", "r²SCAN puts Eu's filled 4f levels too high, which narrows the gap of a compound of divalent Eu or closes it, and its volume can be 5% too small. It also binds trivalent Eu too weakly, by about 0.6 eV for each Eu atom beyond its usual error, in our test against measurement.", "Beside the open 4f shell of trivalent Ce, Eu or Yb, the gap in r²SCAN usually opens at the 4f levels, and was 4 to 8 times too narrow in our tests on five oxides.", "r²SCAN can choose the wrong magnetic order, or give one to a crystal that really has none."], "caution": "The crystal's structure or ground state is in some doubt; see the notes after the results.", "structure": {"cell": {"a": 5.053, "c": 5.011}, "sites": [["Eu", "1a", 0, 0, 0], ["Ge", "1d", "1/3", "2/3", 0.5], ["Ru", "1f", "2/3", "1/3", 0.5], ["O", "6l", 0.0072, 0.3724, 0.7105]], "relaxed_in": "r²SCAN", "starting_structure": "a calculated one, made by putting other elements into a structure from the Materials Project or the Crystallography Open Database and relaxing it with the learned potential PET-OMat"}, "values": {"filled_shells": null, "shares_of_the_band_edges_percent": null}, "ground_state": {"method": "r²SCAN", "program": "our DFT code", "energy_above_hull_meV_per_atom": 0, "magnetic_order": "antiferromagnetic"}, "notes_on_the_results": {"notes": ["A run for this analysis departs from the ground state's: a moment differs by 12.07 μB. So one of the two isn't converged, or they are in different states. For that reason its figures, which follow, don't count as the crystal's values. Filled states per atom, of the shells that this analysis covers, with their centre, and in brackets their mean energies around the 10% and the 90% mark: Eu 5d, 1.0 electrons at −3.43 eV (−6.03 to −1.21); Eu 4f, 6.2 electrons at −1.03 eV (−1.92 to −0.42); Ge 4s, 0.6 electrons at −7.51 eV (−8.04 to −3.72); Ge 4p, 0.9 electrons at −4.94 eV (−6.28 to −2.35); Ru 4d, 5.5 electrons at −4.04 eV (−6.31 to −0.32); O 2p, 4.9 electrons at −2.99 eV (−5.99 to −0.98). Energies are from the valence-band top, and states are counted down to −12 eV, or −17 for Ge 4s. A shell may have gaps between its marks, and a little weight in a distant band can pull either one far out. The d shell of Eu is wide enough to take in part of its neighbours' states, so its count can be too high.", "A run for this analysis departs from the ground state's: a moment differs by 12.07 μB. So one of the two isn't converged, or they are in different states. For that reason its figures, which follow, don't count as the crystal's values. States within 0.3 eV of the valence-band top: 48% O 2p, 29% Ru 4d, 18% Eu 4f, 1% Eu 5d and 1% Ge 4p. The highest filled state itself is 51% O 2p, 31% Ru 4d, 14% Eu 4f and 1% Eu 5d. States within 0.3 eV of the conduction-band bottom: 78% Eu 4f, 15% O 2p and 5% Ru 4d. The lowest empty state itself is 84% Eu 4f, 11% O 2p and 3% Ru 4d. The analysis covers only Eu 5d, Eu 4f, Ge 4s, Ge 4p, Ru 4d and O 2p, so any other shell, such as the s of Eu and Ru, counts among the other orbitals, however large its part.", "The remaining notes are on the crystal's structure and ground state.", "Its Eu has a moment of about 6 μB, which marks it as trivalent, or nearly so. The real trivalent ion has no moment in its ground state, since its orbital moment, which is left out here, cancels its spin. r²SCAN also puts its one empty majority-spin 4f level at or just above the Fermi level, which closes any real gap or makes it far too narrow.", "In its magnetic order, a distortion strains the crystal by up to 0.4% and shifts atoms by up to 0.02 Å, which is averaged out in the structure that is given.", "The ground state leaves out spin–orbit coupling, which is strong on Ru, and can change or remove the moments, and with them the order and any gap."]}, "run_times": {"this_property": ["Our DFT code, r²SCAN single point with density of states, with its SCF unconverged, 2 runs (36 atoms, 486-point k-mesh for the density of states, spin-polarised): 30 min (100 k-points) and 5.4 h (245 k-points) on 16 vCPUs.", "Our DFT code, r²SCAN single point with density of states, 2 runs (36 atoms, 486-point k-mesh for the density of states, spin-polarised): 69 min (100 k-points) and 75 min (245 k-points) on 32 vCPUs (Intel Xeon).", "Together these used 171 vCPU-hours."]}}